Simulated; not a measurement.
{"formula": "Fe3Zn4", "space_group": "P6_3/m", "property": "relaxed structure and formation energy", "method": {"name": "r²SCAN", "program": "dft", "known_error": "On magnetic metals in our tests, it missed measured formation enthalpies by 0.08 eV per atom and volumes by 2% on average. Its competing phases and elements may have used any of our builds. Put on one zero, their energies agreed within 0.13 meV per atom in nine of ten, but about one magnetic run in fifty ended in another state."}, "notes": ["A learned potential took the relaxation's first steps, and DFT finished it. No distortion of lower symmetry was looked for, except any that an order of spins or orbitals brings, so the crystal may be unstable against one.", "The hull is built from a list of measured and predicted phases of these elements, in the same method. Most of those were relaxed by a learned potential and then loosely by DFT, which in a few left the potential's cell as it was.", "In our tests the cohesive energies of 22 transition metals missed by 0.4 eV per atom on average, and a compound carries its elements' errors in proportion.", "The states at the Fermi level are averaged over about 0.1 eV.", "A label such as Zn1 counts that element's sites, in the structure's order.", "The formation energy is relative to ferromagnetic bcc Fe and hcp Zn.", "r²SCAN puts the magnetic metals Cr, Fe and Co too low in energy beside many of their compounds, so one that has been made can seem unstable, most of all where that element is among its competing phases. In our tests, the formation energies of CoSb, Co₂P, Zr₂Co, HfCo₂, FeGe, FeSi and Cr₃Si lay about 0.1 to 0.2 eV per atom above measured ones, but those of Pt's alloys with Cr or Fe (CrPt₃, FePt, FePt₃ and Fe₃Pt) lay about as far below.", "r²SCAN can give a metal moments that are too large, or that the real one lacks, and can choose the wrong order."], "caution": "Some of these results are doubtful; see the notes after them.", "structure": {"cell": {"a": 7.005, "c": 4.269}, "sites": [["Fe", "6h", 0.0428, 0.2199, 0.25], ["Zn", "2c", "1/3", "2/3", 0.25], ["Zn", "6h", 0.4707, 0.3814, 0.25]], "relaxed_in": "r²SCAN", "before_relaxation": {"source": "a calculated one from the Open Quantum Materials Database", "space_group": "P6_3/m", "cell": {"a": 6.989, "c": 4.244}, "sites": [["Fe", "6h", 0.0408, 0.2176, 0.25], ["Zn", "2c", "1/3", "2/3", 0.25], ["Zn", "6h", 0.4655, 0.3773, 0.25]]}}, "values": {"formation_energy_eV_per_atom": 0.018, "energy_above_hull_meV_per_atom": 43, "cohesive_energy_eV_per_atom": 2.82, "band_gap_eV": 0.0, "states_at_fermi_level_per_eV_per_atom": 0.41, "unenhanced_sommerfeld_coefficient_mJ_per_K2_per_mol_of_atoms": 0.96, "density_g_per_cm3": 7.85, "volume_Å3_per_atom": 12.96, "magnetic_order": "antiferromagnetic", "kind_of_order_is_decided_in_this_method": true, "net_moment_μB_per_formula_unit": 0.0, "dimensions_of_bonding": 3, "is_polar": false, "nearest_neighbours_Å": {"Fe–Fe": 2.45, "Zn–Zn": 2.61}, "neighbours": {"Fe": "6 Fe (2 at 2.45 and 4 at 2.56 Å) and 6 Zn at 2.62 to 2.75 Å [anticuboctahedron]", "Zn1": "9 Zn (3 at 2.62 and 6 at 2.65 Å) and 3 Fe at 2.75 Å [anticuboctahedron]", "Zn2": "7 Zn at 2.61 to 2.72 Å and 5 Fe at 2.62 to 2.75 Å [anticuboctahedron]"}, "lowest_mixture_of_other_formulas": [{"formula": "Fe4Zn9", "space_group": "I-43m", "share_of_atoms": 0.825, "formation_energy_eV_per_atom": -0.031, "structure_is_from": "the Materials Project"}, {"formula": "Fe", "share_of_atoms": 0.175}], "energy_above_that_mixture_meV_per_atom": 43}, "notes_on_the_results": {"notes": ["Another structure of this formula, one from OQMD in space group P6_3/m too but with its atoms arranged differently, lies 10 meV per atom below the crystal. That structure has a formation energy of 0.008 eV per atom and 12.8 Å³ per atom, and is listed with 14 atoms in its primitive cell. On its own mesh of k-points, that structure's gap is zero in r²SCAN.", "In its magnetic order, a distortion strains the crystal by up to 1.1% and shifts atoms by up to 0.08 Å, which is averaged out in the structure that is given."]}, "run_times": {"relaxation_and_ground_state": ["The learned potential PET-OMat, first guess at the structure, which DFT may not use (14 atoms): 8 s on 4 vCPUs (AMD EPYC).", "r²SCAN single point, 2 runs (14 atoms): 14 s (96 k-points, spin-polarised) and 19 s (324 k-points, light settings) on 4 vCPUs.", "r²SCAN single point, 18 runs (spin-polarised): from 11 s (14 atoms, 324 k-points, light settings) to 68 s (28 atoms, 288 k-points) on 16 vCPUs, summing to 9.2 min.", "r²SCAN relaxation, 4 runs (spin-polarised): from 18 s (14 atoms, 243 k-points, 5 steps) to 79 s (28 atoms, 135 k-points, 7 steps) on 16 vCPUs (Intel Xeon), summing to 3.5 min.", "r²SCAN single point with band energies (28 atoms, 288 k-points, bands at 182 k-points, spin-polarised): 1.7 min on 16 vCPUs (AMD EPYC).", "Together these used 3.9 vCPU-hours."]}}